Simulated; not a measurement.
{"formula": "Sr2InWO6", "space_group": "P2_1/c", "property": "band gap", "method": {"name": "HSE06, without phonons or spin–orbit coupling", "program": "dft", "known_error": "In our one test on a magnet of a 4d or 5d metal HSE06's gap was about 2 eV wider than the measured one, and in 44 magnetic insulators of 3d metals it missed by 0.7 eV on average."}, "notes": ["Those differ slightly, which adds to the error of any difference between the runs, and can by itself fail a check.", "Spin–orbit coupling, which is left out, may change this gap.", "An atomic sphere holds only a third to three quarters of a 4d or 5d ion's spin.", "The remaining notes are on the crystal's structure and ground state.", "The gap in r²SCAN+U may be too narrow, but a U on Mo or W can also open a gap in a crystal that is really a metal.", "The magnetic orders were compared without spin–orbit coupling, which is strong on W, and can change which is lowest.", "r²SCAN+U can choose the wrong magnetic order, or give one to a crystal that really has none.", "A U can give moments to a compound with one d electron that really has none, as it does the metal SrVO₃, and VO₂, whose ions really pair."], "caution": "Some of these results are doubtful; see the notes after them.", "structure": {"cell": {"a": 5.706, "b": 5.747, "c": 9.895, "beta": 124.67}, "sites": [["Sr", "4e", 0.2558, 0.0315, 0.7513], ["In", "2a", 0, 0, 0], ["W", "2d", 0.5, 0, 0.5], ["O", "4e", 0.1877, 0.0202, 0.2584], ["O", "4e", 0.2662, 0.6993, 0.0323], ["O", "4e", 0.3346, 0.2215, 0.0412]], "relaxed_in": "r²SCAN+U (U = 3 eV on W)", "starting_structure": "a calculated one from the Alexandria database"}, "values": {"band_gap_eV": 1.56, "gap_type": "direct", "valence_top_at": "Γ", "conduction_bottom_at": "Γ", "least_direct_gap_eV": 1.56, "band_gap_with_spin_orbit_eV": null, "sizes_of_the_largest_moments_within_atomic_spheres_μB": {"W": 0.42}}, "ground_state": {"method": "r²SCAN+U", "program": "dft", "energy_above_hull_meV_per_atom": 34, "band_gap_eV": 1.51, "band_gap_with_spin_orbit_eV": 1.47, "magnetic_order": "ferromagnetic"}, "notes_on_the_results": {"notes": ["Both edges belong to the majority spin.", "HSE06 can hold up moments and open a false gap in a compound of a 4d or 5d metal that is really a metal, as many ruthenates and molybdates are.", "HSE06 with spin–orbit coupling isn't set up here for magnets. The change that the coupling makes in r²SCAN+U would leave a gap of 1.52 eV, but what it does to this partly filled shell there needn't hold in HSE06."]}, "run_times": {"this_property": ["HSE06 single point with band energies (20 atoms, 36 k-points, bands at 6 k-points, spin-polarised): 1.7 min on 16 vCPUs (AMD EPYC).", "PBEsol+U single point, 2 runs (20 atoms, 12 k-points, spin-polarised): 11 s each on 4 vCPUs (AMD EPYC).", "PBEsol+U search for the lowest filling of the orbitals (20 atoms, 12 k-points, spin-polarised, light settings): 2.2 min on 4 vCPUs (AMD EPYC).", "HSE06 single point with band energies (20 atoms, 36 k-points, bands at 6 k-points, spin-polarised): 4.2 min on 16 vCPUs (AMD EPYC).", "Together these used 1.7 vCPU-hours."]}}